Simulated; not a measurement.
{"formula": "C10H8AgCuN5O8", "space_group": "P-1", "property": "magnetic ground state among collinear orders", "method": {"name": "r²SCAN+rVV10", "program": "dft", "known_error": "On insulators without a U in our tests, it told rightly whether a magnet has a net moment or is an antiferromagnet in 124 of 135, missed measured ordered moments by 0.4 μB on average, and gave an order to 9 of 22 that really have none. Its competing phases and elements may have used any of our builds. Put on one zero, their energies agreed within 0.13 meV per atom in nine of ten, but about one magnetic run in fifty ended in another state."}, "notes": ["The moments are spins alone, and a site's is that within a sphere whose radius is about 0.4 of its atom's shortest bond.", "A label such as Cu1 counts that element's sites, in the structure's order.", "Without a U, the gap in r²SCAN+rVV10 of a compound with moments on an open d shell can be several times too narrow."], "caution": "Some of these results are doubtful; see the notes after them.", "values": {"magnetic_order": "ferromagnetic", "kind_of_order_is_decided_in_this_method": false, "net_moment_μB_per_formula_unit": 1.0, "magnetisation_T": 0.035, "site_moments_μB": {"Cu1": 0.68, "Cu2": 0.67, "O2": 0.06, "O3": 0.06, "N1": 0.05, "N4": 0.05}}, "structure": {"cell": {"a": 6.051, "b": 8.302, "c": 13.549, "alpha": 78.68, "beta": 88.21, "gamma": 88.09}, "sites": [["Ag", "2i", 0.0555, 0.8009, 0.7411], ["Cu", "1a", 0, 0, 0], ["Cu", "1h", 0.5, 0.5, 0.5], ["C", "2i", 0.0014, 0.1305, 0.5769], ["C", "2i", 0.0982, 0.7221, 0.4704], ["C", "2i", 0.1449, 0.5426, 0.1897], ["C", "2i", 0.1535, 0.3139, 0.9434], ["C", "2i", 0.1722, 0.7015, 0.1362], ["C", "2i", 0.1796, 0.4736, 0.8908], ["C", "2i", 0.2934, 0.9177, 0.3122], ["C", "2i", 0.3161, 0.2217, 0.0173], ["C", "2i", 0.3916, 0.7702, 0.3578], ["C", "2i", 0.3895, 0.2946, 0.6755], ["O", "2i", 0.2198, 0.9276, 0.8681], ["O", "2i", 0.2638, 0.0754, 0.0578], ["O", "2i", 0.3135, 0.4239, 0.6179], ["O", "2i", 0.2979, 0.2236, 0.754], ["O", "2i", 0.3461, 0.2983, 0.4113], ["O", "2i", 0.3659, 0.8627, 0.5981], ["O", "2i", 0.4864, 0.29, 0.0333], ["O", "2i", 0.4925, 0.2778, 0.2654], ["N", "2i", 0.0218, 0.7716, 0.0711], ["N", "2i", 0.0296, 0.5446, 0.8241], ["N", "2i", 0.0973, 0.968, 0.3456], ["N", "2i", 0.294, 0.6749, 0.4374], ["N", "2i", 0.4911, 0.2376, 0.3593], ["H", "2i", 0.0217, 0.6449, 0.5353], ["H", "2i", 0.1621, 0.0918, 0.5511], ["H", "2i", 0.2659, 0.4817, 0.2428], ["H", "2i", 0.3143, 0.7728, 0.1449], ["H", "2i", 0.2817, 0.027, 0.8274], ["H", "2i", 0.3214, 0.5434, 0.9025], ["H", "2i", 0.3436, 0.8551, 0.8976], ["H", "2i", 0.3723, 0.9972, 0.2488]], "relaxed_in": "r²SCAN+rVV10", "starting_structure": "a measured one from the Crystallography Open Database"}, "ground_state": {"method": "r²SCAN+rVV10", "program": "dft", "energy_above_hull_meV_per_atom": 330}, "notes_on_the_results": {"notes": ["The lowest orders that were compared lie within 1 meV per magnetic atom of each other, so in this method the crystal would order only below about 10 K, if at all, unless other pairs of spins couple more strongly.", "Its volume ends 7% smaller than in the measured structure from which it began.", "The magnetic order is undecided, since the lowest states are too close to rank with confidence. One of them has opposed spins and no net moment, and the values are for another.", "No state is clearly lower than this one, of those found from 13 collinear starts. With the full k-points, and relaxed only where that promised a gain, the best other state, in which the share of pairs that are opposed is all of Cu1–Cu1 at 6.05 Å, none of Cu1–Cu2 at 7.80 Å and all of Cu1–Cu1 at 8.30 Å, lies 0.1 meV per Cu lower. That is so slight that parallel spins are shown by convention."]}}